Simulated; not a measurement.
{"formula": "ZnO", "space_group": "P6_3mc", "property": "orbital make-up of the electronic states", "method": {"name": "r²SCAN, with Löwdin's projections of the states", "program": "our DFT code", "known_error": "In our tests on 61 crystals, our DFT code and VASP agreed within 0.05 eV on a centre and 1 point on a share nine times in ten, but another choice of orbitals often changes a share by 10 to 60% of itself, and typically moves a centre by 0.1 eV, or by 0.3 for an early metal's d and 0.7 for a metal's p."}, "notes": ["Our DFT code projects the states on free atoms' orbitals, made orthogonal by Löwdin's method, and our own script averages over energy, so counts and shares are approximate.", "A shell's centre is the mean energy of the middle 80% of its filled states, over all its element's atoms, and its marks are the means around their 10% and 90% points. Its count includes its share of the bonds, so a formally empty shell has one too.", "What a shell has below the lowest energy that is counted, as in the 2s bands of N, O and F, is left out, so its count can be short.", "In our tests against measurement (in arXiv:1505.05245 and arXiv:2007.11150), r²SCAN put the d states of Zn and Cd 1.6 to 3.2 eV too high.", "Energies are from the valence-band top, and states are counted down to −12 eV, or −17 for Zn 3d. A shell may have gaps between its marks, so its centre is a mean and needn't be a level. Weight in a distant band can pull a mark far out, and the centre too.", "The shares of the highest filled and the lowest empty state are means over any states that are degenerate with them. Those within 0.3 eV can differ, since a flatter band nearby can outweigh that state.", "The remaining notes are on the crystal's structure and ground state.", "A crystal with this formula and space group has been made, but this one began from another, predicted structure, and needn't have the same arrangement of atoms.", "The gap of an oxide of Zn, Cd, In or tetravalent Sn in r²SCAN is often half the real one."], "caution": "Some of these results are doubtful; see the notes after them.", "values": {"filled_shells": {"Zn 3d": {"electrons_per_atom": 9.9, "centre_eV": -4.64, "lower_mark_eV": -5.8, "upper_mark_eV": -2.3}, "O 2p": {"electrons_per_atom": 5.4, "centre_eV": -3.14, "lower_mark_eV": -5.9, "upper_mark_eV": -0.8}}, "shares_within_0.3_eV_of_the_valence_band_top_percent": {"O 2p": 74, "Zn 3d": 25, "the rest": 1}, "shares_within_0.3_eV_of_the_conduction_band_bottom_percent": {"O 2p": 9, "Zn 3d": 1, "the rest": 90}, "shares_of_the_highest_filled_state_percent": {"O 2p": 75, "Zn 3d": 25, "the rest": 1}, "shares_of_the_lowest_empty_state_percent": {"the rest": 100}}, "structure": {"cell": {"a": 3.223, "c": 20.989}, "sites": [["Zn", "2a", 0, 0, 0], ["Zn", "2b", "1/3", "2/3", 0.1251], ["Zn", "2b", "1/3", "2/3", 0.3749], ["Zn", "2b", "1/3", "2/3", 0.7501], ["O", "2a", 0, 0, 0.094], ["O", "2b", "1/3", "2/3", 0.2191], ["O", "2b", "1/3", "2/3", 0.469], ["O", "2b", "1/3", "2/3", 0.8439]], "relaxed_in": "r²SCAN", "starting_structure": "a calculated one from the Open Quantum Materials Database"}, "ground_state": {"method": "r²SCAN", "program": "our DFT code", "energy_above_hull_meV_per_atom": 7, "magnetic_order": "none"}, "notes_on_the_results": {"notes": ["The rest of the states lies in shells that aren't named, such as most elements' outer s, or in no orbital, as between the atoms. At the conduction-band bottom it is so large that the named shells are a poor description. Most metals' empty p shells aren't projected on, so their neighbours' counts and shares take in part of that weight.", "The remaining notes are on the crystal's structure and ground state.", "The crystal lies 7 meV per atom above another structure of this formula, a measured one (COD 2300450) in space group P6_3mc too but with its atoms arranged differently."]}, "run_times": {"this_property": ["Our DFT code, r²SCAN single point with density of states (16 atoms, 243 k-points, 1,200-point k-mesh for the density of states): 20 s on 16 vCPUs (AMD EPYC)."]}}